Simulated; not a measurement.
{"formula": "Mn3Ge", "space_group": "Pm-3m", "property": "plasma frequency and Fermi velocity", "method": {"name": "r²SCAN", "program": "The DFT code and BoltzTraP2 26.3.1", "known_error": "In our tests on 28 metals, its plasma frequencies missed the measured ones by 13% in the median and were mostly too high, most of all in the magnets Fe and FeSn, at 1.7 and 2.6 times the measured."}, "notes": ["BoltzTraP2 interpolated the bands from 450 irreducible k-points. The sums over the Fermi surface are at 300 K, without spin–orbit coupling. The plasma frequency is Drude's, unscreened. All electrons are taken to have one mean free path λ, which isn't calculated. Correlations that make electrons heavier are left out.", "These are the figures of the magnetic order that is given, and can change much with that order.", "The remaining notes are on the crystal's structure and ground state.", "A non-collinear magnetic order, of which none was calculated, may be lower.", "r²SCAN can give a metal moments that are too large, or that the real one lacks, and can choose the wrong order.", "r²SCAN's large moments on Mn made several metals' volumes over 5% too large in our tests."], "caution": "The crystal's structure or ground state is in some doubt; see the notes after the results.", "values": {"plasma_frequency_eV": 2.04, "rms_fermi_velocity_1e5_m_per_s": 2.09, "resistivity_times_mean_free_path_1e-16_ohm_m2": 26.4}, "structure": {"cell": {"a": 3.809}, "sites": [["Mn", "3c", 0, 0.5, 0.5], ["Ge", "1a", 0, 0, 0]], "relaxed_in": "r²SCAN", "starting_structure": "a calculated one from the Materials Project"}, "ground_state": {"method": "r²SCAN", "program": "dft", "energy_above_hull_meV_per_atom": 16, "magnetic_order": "antiferromagnetic"}, "notes_on_the_results": {"notes": ["The remaining notes are on the crystal's structure and ground state.", "In its magnetic order, a distortion strains the crystal by up to 1.4% and shifts atoms by up to 0.07 Å, which is averaged out in the structure that is given."]}, "run_times": {"this_property": ["r²SCAN single point with band energies, 5 runs (8 atoms, 2,000 k-points, spin-polarised): from 45 s (bands at 175 k-points) to 70 s (bands at 320 k-points) on 16 vCPUs (AMD EPYC), summing to 4.8 min.", "BoltzTraP2, band interpolation and Boltzmann transport, 3 runs (8 atoms, 10 bands): from 4 s (75 irreducible k-points) to 5 s (450 irreducible k-points) on 4 vCPUs (Intel Xeon), summing to 13 s.", "Together these used 77 vCPU-minutes."]}}